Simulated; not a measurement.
{"formula": "Sc2FeRh5B2", "space_group": "P4/mbm", "property": "surface energy and work function", "of": {"face": "(1 0 0)", "terminations": ["Sc, with Rh at 0.38 Å beneath it as cut", "B, with Rh at 0.50 Å beneath it as cut"]}, "method": {"name": "r²SCAN on a slab", "program": "dft", "known_error": "In our r²SCAN tests on four faces of Fe and Ni, work functions were 0.25 to 1.0 eV too low, and Fe's mean surface energy matched measurement; other magnets' are untested."}, "notes": ["The slab was started in the crystal's magnetic order, and no other was tried at the face.", "The surface stress is rough: in our test on one face of a metal, it went from 0.8 to 1.9 N/m with the mesh and the thickness.", "The moments are sizes, for each element's outermost atoms, however deep those lie. Each is within a sphere whose radius is about 0.4 of its atom's shortest bond, so a change in that bond at the face changes the value by that alone.", "The cut breaks 21.2 Sc–Rh (2.75 to 2.92 Å), 14.1 Rh–Rh (2.71 to 2.97 Å), 10.6 Sc–B (2.63 to 2.81 Å), 7.1 Fe–Rh (2.60 Å) and 7.1 Rh–B (2.18 Å) bonds per nm², for the two new faces together.", "The slab's two sides differ, so its energy and stress are their means, and any pair of numbers is in the order of the terminations.", "The slab is bare and stoichiometric. A learned potential (PET-OMat) chose its cut and starting positions, from which r²SCAN relaxed it, with its middle held. A reconstruction may have been missed, and no other thickness was tried.", "The remaining notes are on the crystal's structure and ground state.", "r²SCAN can give a metal moments that are too large, or that the real one lacks, and can choose the wrong order."], "structure": {"cell": {"a": 9.262, "c": 3.053}, "sites": [["Sc", "4g", 0.1749, 0.6749, 0], ["Fe", "2a", 0, 0, 0], ["Rh", "2c", 0, 0.5, 0.5], ["Rh", "8j", 0.0706, 0.2156, 0.5], ["B", "4g", 0.3756, 0.8756, 0]], "relaxed_in": "r²SCAN", "starting_structure": "a measured one from the Crystallography Open Database", "slab": {"atoms": 40, "thickness_A": 18.5, "surface_cell": {"a": 3.05, "b": 9.26, "gamma": 90.0}}}, "values": {"mean_surface_energy_J_per_m2": 2.38, "work_function_eV": [4.17, 4.93], "mean_tensile_surface_stress_averaged_over_directions_N_per_m": 1.8, "outer_atoms_move_out_from_slab_middle_A": [{"Sc": -0.24}, {"B": -0.39}], "moment_within_spheres_of_topmost_atoms_μB": [{"Rh": 0.21, "Fe": 3.39}, {"Rh": 0.2, "Fe": 3.42}], "their_moment_within_spheres_in_the_crystal_μB": [{"Rh": 0.35, "Fe": 3.47}, {"Rh": 0.35, "Fe": 3.47}]}, "ground_state": {"method": "r²SCAN", "program": "dft", "energy_above_hull_meV_per_atom": 0, "magnetic_order": "ferromagnetic"}, "notes_on_the_results": {"notes": ["Another cut of this face gives 2.46 J/m², as the mean of its two sides."]}, "run_times": {"this_property": ["The learned potential PET-OMat, first guess at the structure, which DFT may not use (20 atoms): 12 s on 4 vCPUs (AMD EPYC).", "The learned potential PET-OMat, screening and relaxations of candidate slabs, 5 runs: from 44 s (at most 96 atoms, 1 face) to 2.5 min (at most 96 atoms, 7 faces) on 16 vCPUs (AMD EPYC), summing to 6.9 min.", "r²SCAN relaxation in a fixed cell, 6 runs (spin-polarised, cell with vacuum): from 84 s (40 atoms, 36 k-points, 5 steps) to 9.1 min (60 atoms, 24 k-points, 5 steps) on 16 vCPUs (AMD EPYC), summing to 31 min.", "r²SCAN single point, 7 runs (spin-polarised): from 32 s (20 atoms, 900 k-points) to 9.6 min (80 atoms, 54 k-points, cell with vacuum) on 16 vCPUs (AMD EPYC), summing to 38 min.", "r²SCAN single point, 3 runs (spin-polarised): from 5.0 min (20 atoms, 756 k-points) to 11 min (40 atoms, 378 k-points) on 4 vCPUs (Intel Xeon), summing to 21 min.", "Together these used 22 vCPU-hours.", "These runs were for 6 cuts of its faces together."]}}